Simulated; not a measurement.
{"formula": "AuInTe2", "space_group": "Pccm", "property": "one free layer's structure and bands, and the energy to peel it off the crystal", "method": {"name": "r²SCAN+rVV10, with HSE06 for the gap that is marked so", "program": "dft", "known_error": "In our tests its exfoliation energies lay within the wide scatter of measurements for three crystals and 35% under the one measurement for a fourth, the gaps of 11 monolayers were on average a fifth narrower than tunnelling spectra give on a substrate (which itself narrows them), and the ionisation energies of three dichalcogenides were within 0.15 eV of the usual values on a substrate, so that with the narrow gaps their affinities came out 0.4 to 0.6 eV too large, while wide-gap BN's ionisation energy was 1.5 eV too small. Those tests were all without HSE06."}, "notes": ["Energies are for each Å² that the layer has in the crystal.", "X lies along the layer's a, and Y along its b.", "The layer's other figures leave out spin–orbit coupling.", "The shortest contact between the crystal's layers is Te–Te.", "The layer was relaxed with about 14 Å of vacuum between its images, keeping its symmetry, and wasn't tested for distortions or unstable vibrations. Its cell is converged to about 0.3% by its stress, with any steps made between relaxations in fixed cells.", "The space group and the ground state are the bulk crystal's, as are the sizes of the errors in the later notes, though their warnings about the method hold for the layer too.", "The remaining notes are on the crystal's structure and ground state.", "Without spin–orbit coupling, a narrow gap in r²SCAN+rVV10 of a compound of Sb, Te, Hg or Tl can be too wide as well as too narrow.", "With spin–orbit coupling a gap in r²SCAN+rVV10 is usually too narrow, so it needn't be nearer the real one than the gap without."], "caution": "Some of these results are doubtful; see the notes after them.", "values": {"exfoliation_energy_meV_per_Å2": 18.8, "exfoliation_energy_meV_per_atom": 121, "exfoliation_energy_from_a_better_stacking_meV_per_Å2": 20.9, "layer_band_gap_eV": 1.91, "layer_gap_is_direct": false, "layer_least_direct_gap_eV": 2.2, "layer_valence_top_at": "Y", "layer_conduction_bottom_at": "Γ", "layer_band_gap_hse06_eV": 2.38, "layer_band_gap_with_spin_orbit_eV": 1.7, "layer_ionisation_energy_eV": 5.75, "layer_electron_affinity_eV": 3.84, "layer_magnetic_order": "none", "layer_thickness_between_outermost_nuclei_Å": 3.35, "layer_strain_when_freed_percent": {"least": -6.8, "greatest": 0.1}, "layer_spacing_in_the_crystal_Å": 5.0, "shortest_contact_between_layers_Å": 3.69}, "structure": {"free_layer": {"layer_group_in_its_standard_setting": "pmaa", "cell": {"a": 7.099, "b": 6.781, "gamma": 90.0}, "columns": ["element", "x", "y", "height_Å"], "atoms": [["Au", 0.0, 0.0, 0.0], ["Au", 0.5, 0.0, 0.0], ["In", 0.25, 0.5, 0.0], ["In", 0.75, 0.5, 0.0], ["Te", 0.0, 0.7116, -1.675], ["Te", 0.5, 0.2884, -1.675], ["Te", 0.0, 0.2884, 1.675], ["Te", 0.5, 0.7116, 1.675]], "relaxed_in": "r²SCAN+rVV10"}, "bulk_crystal": {"cell": {"a": 4.997, "b": 7.274, "c": 7.093}, "sites": [["Au", "2a", 0, 0, 0], ["In", "2g", 0, 0.5, 0.25], ["Te", "4q", 0.3116, 0.282, 0]], "relaxed_in": "r²SCAN+rVV10", "starting_structure": "a calculated one from the Alexandria database"}}, "ground_state": {"method": "r²SCAN+rVV10", "program": "dft", "energy_above_hull_meV_per_atom": 24, "magnetic_order": "none"}, "notes_on_the_results": {"notes": ["By an estimate from runs of rigid layers, the crystal would gain 2.1 meV/Å² by sliding its layers to another stacking.", "Where the edges lie is less sure than the gap, since other valleys may come close.", "In HSE06, by the DFT code, at the same positions and without spin–orbit coupling, the layer's gap is 2.38 eV, indirect by 0.40 eV. The crystal's gap in HSE06 is 1.01 eV.", "In the DFT code's r²SCAN+rVV10, the layer's gap is 1.70 eV with spin–orbit coupling and 1.91 eV without.", "The remaining notes are on the crystal's structure and ground state.", "Another structure of this formula, one from OQMD in space group I-42m, lies 16 meV per atom below the crystal."]}, "run_times": {"this_property": ["r²SCAN+rVV10 single point, 7 runs (8 atoms): from 13 s (8 k-points, cell with vacuum) to 33 s (200 k-points) on 4 vCPUs (AMD EPYC), summing to 2.4 min.", "r²SCAN+rVV10 single point, 2 runs (8 atoms, 200 k-points): 9 to 10 s each on 16 vCPUs (AMD EPYC).", "r²SCAN+rVV10 relaxation in a fixed cell, 8 runs (8 atoms, 25 k-points, cell with vacuum): from 8 s to 14 s (both of those: 4 steps) on 16 vCPUs, summing to 91 s.", "r²SCAN+rVV10 single point with band energies, 4 runs (8 atoms, cell with vacuum): from 10 s (12 k-points, bands at 33 k-points) to 12 s (16 k-points, bands at 28 k-points) on 16 vCPUs (AMD EPYC), summing to 44 s.", "r²SCAN+rVV10 single point with band energies, 2 runs (8 atoms, bands at 16 k-points, cell with vacuum): 20 s (12 k-points) and 29 s (16 k-points) on 4 vCPUs (AMD EPYC).", "HSE06 single point with band energies (8 atoms, 12 k-points, bands at 2 k-points, cell with vacuum): 17 s on 32 vCPUs (AMD EPYC).", "HSE06 single point with band energies (8 atoms, 54 k-points, bands at 4 k-points): 20 s on 16 vCPUs (AMD EPYC).", "r²SCAN+rVV10+SOC single point with band energies, 2 runs (8 atoms, 8 k-points, cell with vacuum): 18 s (bands at 13 k-points) and 19 s (with a search for the band edges over many further k-points) on 16 vCPUs (AMD EPYC).", "Together these used 78 vCPU-minutes."]}}